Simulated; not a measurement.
{"formula": "Ag2ZrTe3", "space_group": "C2/m", "property": "spin–orbit splittings at the band edges", "method": {"name": "r²SCAN with spin–orbit coupling", "program": "dft", "known_error": "In our tests on 11 semiconductors with no atom heavier than tellurium, r²SCAN's split-off energies were typically 5% under the measured ones (in Carrier and Wei, arXiv:cond-mat/0403409), while its gaps are usually too narrow, and its spin splittings have had only one test against measurement (Sakano et al., arXiv:1205.3005)."}, "notes": ["The bands, and so the gap, were made self-consistent with spin–orbit coupling, with no atom moved.", "The crystal has an inversion, which with time reversal keeps every level twofold, so no band's spins are split.", "Coordinates of k are in the reciprocal axes of the conventional cell.", "The remaining notes are on the crystal's structure and ground state.", "r²SCAN+rVV10 puts Cu's and Ag's filled d levels too high, so such a compound's gap is typically 0.6 to 1.1 eV too narrow, and can close."], "values": {"r²SCAN_gap_without_the_coupling_eV": 0.57, "r²SCAN_gap_with_the_coupling_eV": 0.48, "valence_top_at": "Γ", "conduction_bottom_at": "near k = (0.33, 0, 0.33)", "valence_spin_splitting_meV": 0, "valence_spin_splitting_coefficient_α_eV_Å": 0, "conduction_spin_splitting_meV": 0, "conduction_spin_splitting_coefficient_α_eV_Å": 0}, "structure": {"cell": {"a": 21.019, "b": 4.216, "c": 7.533, "beta": 92.97}, "sites": [["Ag", "4i", 0.04, 0, 0.1584], ["Ag", "4i", 0.2921, 0, 0.5506], ["Zr", "4i", 0.3536, 0, 0.9367], ["Te", "4i", 0.0962, 0, 0.8311], ["Te", "4i", 0.2429, 0, 0.1981], ["Te", "4i", 0.4217, 0, 0.6268]], "relaxed_in": "r²SCAN+rVV10", "starting_structure": "a calculated one, made by putting other elements into a structure from the Materials Project or the Crystallography Open Database and relaxing it with the learned potential PET-OMat"}, "ground_state": {"method": "r²SCAN+rVV10", "program": "dft", "energy_above_hull_meV_per_atom": 7, "magnetic_order": "none"}, "notes_on_the_results": {"notes": ["Without the coupling, neither edge is a threefold level that lies clear of the other bands, so no split-off energy is given."]}, "run_times": {"this_property": ["r²SCAN single point, 2 runs (12 atoms): 12 s (36 k-points) and 25 s (135 k-points) on 4 vCPUs (AMD EPYC).", "r²SCAN single point with band energies, 2 runs (12 atoms, 80 k-points): 8 s (bands at 31 k-points) and 19 s (bands at 133 k-points) on 16 vCPUs (AMD EPYC).", "r²SCAN single point with band energies (12 atoms, 80 k-points, bands at 10 k-points): 21 s on 4 vCPUs (AMD EPYC).", "r²SCAN+SOC single point with band energies (12 atoms, 60 k-points, with a search for the band edges over many further k-points): 24 s on 16 vCPUs (AMD EPYC).", "Together these used 17 vCPU-minutes."]}}